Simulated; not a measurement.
{"formula": "ScZrAg4", "space_group": "P4/mmm", "property": "orbital make-up of the electronic states", "method": {"name": "r²SCAN, with Löwdin's projections of the states", "program": "our DFT code", "known_error": "In our tests on 61 crystals, our DFT code and VASP agreed within 0.05 eV on a centre and 1 point on a share nine times in ten, but another choice of orbitals often changes a share by 10 to 60% of itself, and typically moves a centre by 0.1 eV, or by 0.3 for an early metal's d and 0.7 for a metal's p."}, "notes": ["Our DFT code projects the states on free atoms' orbitals, made orthogonal by Löwdin's method, and our own script averages over energy, so counts and shares are approximate.", "A shell's centre is the mean energy of the middle 80% of its filled states, over all its element's atoms, and its marks are the means around their 10% and 90% points. Its count includes its share of the bonds, so a formally empty shell has one too.", "Energies are from the Fermi level, and states are counted down to −12 eV, or −17 for Sc 3d and Zr 4d. A shell may have gaps between its marks, so its centre is a mean and needn't be a level. Weight in a distant band can pull a mark far out, and the centre too.", "Densities of states are of both spins, and are converged to about 5%, except beside narrow peaks and in dips. Those at the Fermi level are averaged over about 0.1 eV, so beside a steep edge they take in its tail.", "The rest of the states lies in shells that aren't named, such as most elements' outer s, or in no orbital, as between the atoms. Most metals' empty p shells aren't projected on, so their neighbours' counts and shares take in part of that weight.", "The d shell of Sc is wide enough to take in part of the neighbours' states, so its weight in the filled states and at the Fermi level can be too high.", "The remaining notes are on the crystal's structure and ground state.", "r²SCAN can give a metal moments that are too large, or that the real one lacks, and can choose the wrong order."], "caution": "The crystal's structure or ground state is in some doubt; see the notes after the results.", "values": {"filled_shells": {"Sc 3d": {"electrons_per_atom": 1.9, "centre_eV": -2.06, "lower_mark_eV": -5.8, "upper_mark_eV": -0.3}, "Zr 4d": {"electrons_per_atom": 3.2, "centre_eV": -2.04, "lower_mark_eV": -5.9, "upper_mark_eV": -0.3}, "Ag 4d": {"electrons_per_atom": 9.7, "centre_eV": -5.36, "lower_mark_eV": -6.2, "upper_mark_eV": -4.3}}, "states_at_the_fermi_level_per_eV_per_atom": 0.3, "mean_states_per_eV_per_atom_in_ranges_from_the_fermi_level": {"−1.5 to 0 eV": 0.47, "−0.3 to 0 eV": 0.41, "0 to 0.3 eV": 0.28, "0 to 1.5 eV": 0.76}, "shares_at_the_fermi_level_percent": {"Zr 4d": 38, "Sc 3d": 25, "Ag 4d": 6, "the rest": 31}, "states_at_the_fermi_level_per_eV_per_atom_of_its_element": {"Sc 3d": 0.45, "Zr 4d": 0.69, "Ag 4d": 0.025}}, "structure": {"cell": {"a": 3.539, "c": 8.961}, "sites": [["Sc", "1a", 0, 0, 0], ["Zr", "1d", 0.5, 0.5, 0.5], ["Ag", "2g", 0, 0, 0.3269], ["Ag", "2h", 0.5, 0.5, 0.1662]], "relaxed_in": "r²SCAN", "starting_structure": "a calculated one from the Open Quantum Materials Database"}, "ground_state": {"method": "r²SCAN", "program": "our DFT code", "energy_above_hull_meV_per_atom": 16, "magnetic_order": "antiferromagnetic", "kind_of_order_is_decided_in_this_method": false}, "notes_on_the_results": {"notes": ["Within 1.5 eV of the Fermi level the density of states, per eV and atom and averaged over about 0.1 eV, is highest (1.84) at +1.35 eV. Within 1.5 eV of the Fermi level it is lowest (0.27) at +0.10 eV.", "The remaining notes are on the crystal's structure and ground state.", "The magnetic order is undecided, since the lowest states are too close to rank with confidence."]}, "run_times": {"this_property": ["Our DFT code, r²SCAN single point with density of states (12 atoms, 300 k-points, 1,444-point k-mesh for the density of states, spin-polarised): 70 s on 16 vCPUs (AMD EPYC)."]}}